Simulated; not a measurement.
{"formula": "HfRuSi", "space_group": "P-62m", "property": "electron–phonon coupling and superconductivity", "method": {"name": "An attempt at harmonic phonons and their coupling to the electrons by linear response in PBEsol, with spin–orbit coupling", "program": "dft", "known_error": "In our tests on 11 heavy superconductors it gave 0.4 to 3.4 times the measured transition temperatures, and typically 0.8 times."}, "notes": ["The second relaxation has no spin–orbit coupling.", "It's in PBEsol since we don't run r²SCAN's linear response with spin–orbit coupling.", "The remaining notes are on the crystal's structure and ground state.", "A real form can lie above another if it is made at high pressure or temperature. DFT can also misrank two forms, as r²SCAN puts rutile above anatase, and hcp Co above bcc."], "caution": "The crystal's structure or ground state is in some doubt; see the notes after the results.", "structure": {"cell": {"a": 6.626, "c": 3.671}, "sites": [["Hf", "3f", 0.415, 0, 0], ["Ru", "3g", 0.7545, 0, 0.5], ["Si", "1a", 0, 0, 0], ["Si", "2d", "1/3", "2/3", 0.5]], "relaxed_in": "r²SCAN", "starting_structure": "a calculated one from the Materials Project"}, "values": {"electron_phonon_coupling_lambda": null, "superconducting_temperature_K": null}, "ground_state": {"method": "r²SCAN", "program": "dft", "energy_above_hull_meV_per_atom": 12, "magnetic_order": "none"}, "notes_on_the_results": {"notes": ["No value is given. In PBEsol it has an imaginary harmonic phonon, of 11.3i meV at q = (0.5, 0, 0.5) in the reciprocal axes of the cell that is given. The crystal may distort, or be held by its atoms' own motion, or the functional may be wrong. In that phonon, Ru has 50% of the atoms' mean square displacement, Si 40% and Hf 10%. That displacement is 50% along c and 50% in the plane of a and b. Of the mean square motion between Ru and its nearest neighbours (Si), nearly all is across the bonds. For the linear response, the crystal was first relaxed again in PBEsol, where its volume is 1.4% smaller.", "The remaining notes are on the crystal's structure and ground state.", "The crystal lies 12 meV per atom above another structure of this formula, one from the Materials Project in space group Ima2."]}, "run_times": {"this_property": ["PBEsol single point, 2 runs (9 atoms): 10 s (96 k-points) and 16 s (896 k-points) on 4 vCPUs (Intel Xeon).", "PBEsol relaxation (9 atoms, 360 k-points, 6 steps): 25 s on 4 vCPUs (Intel Xeon).", "PBEsol relaxation (9 atoms, 896 k-points, 5 steps): 11 s on 16 vCPUs (Intel Xeon).", "PBEsol+SOC DFPT electron–phonon coupling with its ground state, Boltzmann resistivity and Eliashberg equations, stopped early after an imaginary phonon (9 atoms, 432 k-points, 16-point q-mesh): 15 min on 60 vCPUs (Intel Xeon).", "Together these used 15 vCPU-hours."]}}